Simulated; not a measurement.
{"formula": "Ca8MgAu2", "space_group": "C2/m", "property": "Bader charges", "method": {"name": "r²SCAN, with Bader's analysis of the density", "program": "our DFT code", "known_error": "In our tests on over 100 crystals, our DFT code's and VASP's mean charges of an element differed by 0.01 e in the median, and by about 0.3 e at most, in perchlorates, where our DFT code's match a calculation with all the electrons."}, "notes": ["A Bader charge is not an oxidation state: in a salt it's usually smaller, and in an alloy it also counts how the atoms share the space.", "Our own script averages the atoms' charges, and gives any maximum of the density on a bond between two like atoms of a non-metal or metalloid to those atoms.", "Electrons between the atoms, as in an electride, count as an atom's unless the density has a maximum there.", "The values leave out spin–orbit coupling."], "values": {"mean_charges_e": {"Ca": 1.13, "Mg": -2.63, "Au": -3.21}, "mean_basin_volumes_Å3": {"Ca": 20.9, "Mg": 75.4, "Au": 64.1}}, "structure": {"cell": {"a": 9.431, "b": 13.773, "c": 5.881, "beta": 103.98}, "sites": [["Ca", "4g", 0, 0.2482, 0], ["Ca", "4i", 0.382, 0, 0.2006], ["Ca", "8j", 0.1951, 0.1317, 0.584], ["Mg", "2a", 0, 0, 0], ["Au", "4h", 0, 0.3161, 0.5]], "relaxed_in": "r²SCAN", "starting_structure": "a calculated one from the Alexandria database"}, "ground_state": {"method": "r²SCAN", "program": "our DFT code", "energy_above_hull_meV_per_atom": 42, "magnetic_order": "none"}, "run_times": {"this_property": ["Our DFT code, r²SCAN single point with Bader charges (11 atoms, 288 k-points): 20 s on 16 vCPUs (AMD EPYC)."]}}